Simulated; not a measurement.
{"formula": "YScIr2", "space_group": "P4/mmm", "property": "optical response and colour of a metal", "method": {"name": "r²SCAN", "program": "dft", "known_error": "In our tests on 21 metals, its reflectance near 633 nm missed the measured one by 4 percentage points in the median, but by 19 to 28 in copper, TiN and AuAl₂, and in an earlier test by 38 in VN."}, "notes": ["The spectrum is that of independent particles, without local fields or spin–orbit coupling. The free electrons' damping isn't calculated, but taken as 0.1 eV. The transitions between bands are smeared by 0.1 eV, and their lifetimes, which would smooth peaks and dips, are left out.", "A reflectance is a flat surface's at normal incidence, and the colour is that of its mirror reflection in daylight. They and ε are means over polarisations. The film is free-standing and has that mean ε, and the sunlight is AM1.5G. The sphere is far smaller than the wavelength, and a value for a range is a mean over photon energy. The dip is the lowest clear local minimum from 390 to 750 nm, and its place is only rough.", "The lowest plasmon is taken as the first energy at which ε₁ rises through zero with an ε₂ under 2, or under 5 if that zero is sharp. The strongest peak of energy loss can lie far higher. Over 8 eV ε₁ often grazes zero, so the plasmon can be many eV wide, and another zero could have counted. Its energy hasn't been tested against measurement."], "structure": {"cell": {"a": 3.262, "c": 6.844}, "sites": [["Y", "1a", 0, 0, 0], ["Sc", "1b", 0, 0, 0.5], ["Ir", "2h", 0.5, 0.5, 0.2703]], "relaxed_in": "r²SCAN", "starting_structure": "a calculated one from the Alexandria database"}, "values": {"unscreened_plasma_energy_of_free_electrons_eV": 5.36, "least_unscreened_plasma_energy_over_polarisations_eV": 4.74, "polarisation_of_plasmon_and_onset": "along c", "lowest_plasmon_eV": 11.95, "interband_onset_eV": null, "reflectance_percent": {"450 nm": 33, "550 nm": 53, "633 nm": 66, "650 nm": 66}, "permittivity_at_633_nm": {"ε1": -9.6, "ε2": 12}, "dip_in_reflectance": {"wavelength_nm": 420, "reflectance_percent": 32}, "interband_ε2": {"0.5 eV": 64, "0.75 eV": 66, "1 eV": 50, "1.25 eV": 32, "1.5 eV": 21, "2 eV": 11, "3 eV": 7.8, "5 eV": 15}, "plasmonic_quality_−ε1/ε2_at_633_nm": 0.81, "colour_CIELAB": {"L*": 78, "a*": 6, "b*": 23, "C*": 24}, "sunlight_absorbed_by_an_opaque_piece_percent": 37, "daylight_through_a_10_nm_film_percent": 43, "width_of_hyperbolic_range_eV": 0.0, "absorption_of_a_small_sphere_in_water_um2_per_um3": {"400 to 700 nm": 23, "700 to 1350 nm": 4.1}, "mean_interband_ε2_from_800_to_2500_nm": 48}, "ground_state": {"method": "r²SCAN", "program": "dft", "energy_above_hull_meV_per_atom": 28, "magnetic_order": "none"}, "notes_on_the_results": {"notes": ["The free electrons' plasma energy is 5.36 eV (4.7 across c and 6.4 along c). The plasmon is given for light polarised along c, where the crystal conducts best. That polarisation's ε₁ first rises through zero at 2.52 eV, but with an ε₂ of 5.1 that is too damped to count as a plasmon. The lowest zero that is sharp, or has little loss, is the plasmon at 11.95 eV.", "Up to 8 eV, the mean ε₂ of the transitions between bands has local peaks of 71 at 0.6 eV and 18 at 4.7 eV. For light polarised along c, the ε₂ of the transitions between bands is already over 1 at 0.3 eV, the lowest energy that is looked at, so no onset is given. A clear window, in which it stays under 1 just above the plasmon, is looked for only where the plasmon lies under 5 eV.", "At 633 nm, depending on the polarisation, it reflects 65% across c and 67% along c, a contrast of 3 points by the unrounded values.", "Between 0.5 and 5 eV, a small sphere of it in water absorbs with its most prominent peak at 2.36 eV, where its cross-section for each volume is 34 μm² per μm³ and ε is −2.8 + 5.7i for the polarisation that absorbs most. The sphere's plasmon needs ε₁ near −3.5 and a small ε₂.", "From 4.70 eV to 4.79 eV, ε₁ is negative for one polarisation and positive for another. But to count as hyperbolic it has to be larger in size than ε₂ in both, and no such range is 0.05 eV wide. Within that stretch it comes nearest at 4.74 eV, where ε is −1.1 + 17i across c and 1.3 + 18i along c."]}, "run_times": {"this_property": ["r²SCAN single point with independent-particle optics (4 atoms, 784 k-points, 196-point k-mesh for the optics, 71 bands, k·p interpolation between the k-points): 33 s on 4 vCPUs (AMD EPYC)."]}}